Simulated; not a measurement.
{"molecule": "AlHCl", "what": "The cross section and rate for the ionisation of chlorohydridoaluminium by electrons, with its polarisability, in the gas", "formula": "HAlCl", "about": "Each species is calculated as one molecule in vacuum, in its lowest form found. Molecules are chosen to fill series, and some have never been made.", "series": ["The ions of MHCl, in the gas", "The ions of AlClX, in the gas", "The ions of AlHX, in the gas", "The ions of AlHₙCl, in the gas", "The ions of AlH₂₋ₙClₙ, in the gas", "The ions of AlHClₙ, in the gas"], "method": {"structure": "The lowest form found of the neutral, a doublet, from starts that the learned potential OrbMol-v2 proposed. It was relaxed in ωB97X-D3(BJ), in PySCF.", "cross_section": "The binary-encounter-Bethe (BEB) model of Kim and Rudd (Phys. Rev. A 50, 3954), a formula with no fitted constant, on the binding and kinetic energies of Hartree–Fock orbitals from PySCF 2.15.1. Those are in def2-TZVP. The level with the largest share (96%) of the orbital that ωB97X-D3(BJ)'s ion lacks is moved to ωB97M-V's vertical ionisation energy, as is any that lies above that, and the others keep Hartree–Fock's energies, which are often too deep. The rates depend strongly on those levels, so they're rougher than the peak. It's the total over all the ions that a collision gives, but leaves out excitation followed by autoionisation. Orbitals of like energies are listed together. Atoms beyond Ne have that basis uncontracted, and SBKJC core potentials, after Huo and Kim (Chem. Phys. Lett. 319, 576). Ionisation from those cores is left out.", "on_G₀W₀'s_levels": "The same sum, on ωB97X-D3(BJ)'s orbitals in that basis, with their binding energies from PySCF's G₀W₀ (density-fitted, by analytic continuation), and with no level moved. Each estimates a band of the photoelectron spectrum, without spin–orbit coupling, though beyond about 20 eV a real band often breaks up into satellites. Levels that DFT puts deeper than 40 eV only keep DFT's energies, and are marked so. A level's make-up is Löwdin's, in the free atoms' orbitals. Each spin has levels of its own, which only roughly stand for the ion's multiplets.", "dipole_and_polarisability": "ωB97M-V without its VV10 term, in PySCF, with all electrons in x2c-TZVPPall and diffuse functions. The polarisability is the electronic part alone, from the dipole in small static fields."}, "checks_against_measurements": ["On 13 measured peak cross sections of main-group molecules (etchants, CO2 and halides of Si, Ga, Ge and Sn), BEB on Hartree–Fock's levels is off by a mean of 1.54 Å² (20.6%), and it misses the limits that were set beforehand (20% in values, 50% in their differences, and 85% of those with the right sign). Its mean signed error is -9.8%, and its largest is 3.71 Å². Its differences between related molecules are 38% off, and 10 of the 11 that are clearly not zero have the right sign. On those 13, BEB on G₀W₀'s levels is off by 22.7%, and misses the limits too. On 7 more (alcohols, oxides of nitrogen and C2H2), which are too few to judge, the two are off by 12.5% and 20.6%, or 16.1% and 19.5% with a rough value for SiMe4.", "The rates, and the cross sections away from the peak, aren't checked.", "On 240 measured photoelectron bands up to 20 eV, of 50 small closed-shell molecules with no metal (matched in order), G₀W₀ is off by a mean of 0.24 eV (1.6%) and at most 1.0 eV, which passes the limit of 3% that was set beforehand. On 58 measured first bands of closed shells, many with heavy atoms, G₀W₀ is off by a mean of 0.15 eV (1.3%) and at most 0.5 eV, which passes the limit of 3% that was set beforehand. Radicals' aren't checked.", "On 16 measured polarisabilities (of hydrides, halides, three metallocenes and OsO4), ωB97M-V is off by a mean of 0.31 Å³ (3.6%), which passes the limit of 6% that was set beforehand, as do its trends. It had no case like this one, so this counts as unchecked."], "vertical_ionisation_energy_eV": {"ωB97M-V": 8.18, "PBE0-D3(BJ)": 8.39, "r²SCAN-D4": 8.42, "B2GP-PLYP-D3(BJ)": 8.29, "CCSD(T)": 8.27}, "Hartree–Fock_orbitals_[binding_eV,kinetic_eV,electrons]": [[8.8, 11.5, 1, "moved to the ionisation energy"], [12.2, 18.1, 1], [12.7, 21.5, 3], [12.8, 18.8, 1], [13.5, 17.6, 1], [15.1, 16.6, 1], [15.9, 14.0, 1], [29.2, 14.2, 2]], "BEB_cross_section_Å²": {"10 eV": 0.334, "12 eV": 0.666, "15 eV": 1.68, "20 eV": 3.57, "30 eV": 5.69, "50 eV": 6.96, "70 eV": 6.95, "100 eV": 6.42, "200 eV": 4.73, "500 eV": 2.62, "1000 eV": 1.55}, "its_peak": {"eV": 58, "Å²": 7.03}, "BEB_rate_coefficient_for_Maxwellian_electrons_m³_per_s": {"kT = 2 eV": {"value": 4e-16, "with_the_methods'_highest_and_lowest_ionisation_energies": [3.5e-16, 4e-16]}, "kT = 3 eV": {"value": 2.5e-15, "with_the_methods'_highest_and_lowest_ionisation_energies": [2.3e-15, 2.5e-15]}, "kT = 5 eV": {"value": 1.3e-14, "with_the_methods'_highest_and_lowest_ionisation_energies": [1.3e-14, 1.3e-14]}, "kT = 10 eV": {"value": 6e-14, "with_the_methods'_highest_and_lowest_ionisation_energies": [5.8e-14, 6e-14]}}, "on_G₀W₀'s_levels": {"G₀W₀_levels_[binding_eV,kinetic_eV,electrons,make-up]": [[8.6, 12.0, 1, "42% Al 3p, 31% Al 3s"], [11.8, 19.9, 1, "69% Cl 3p"], [12.2, 21.6, 3, "90% Cl 3p"], [12.4, 17.9, 1, "57% Cl 3p, 22% H 1s"], [12.9, 17.8, 1, "50% Cl 3p, 29% H 1s"], [14.5, 15.5, 1, "53% Cl 3p, 26% Al 3s"], [15.0, 13.8, 1, "42% Cl 3p, 34% Al 3s"], [24.9, 14.3, 2, "86% Cl 3s"]], "BEB_cross_section_Å²": {"10 eV": 0.23, "12 eV": 0.542, "15 eV": 1.75, "20 eV": 3.76, "30 eV": 6.01, "50 eV": 7.35, "70 eV": 7.32, "100 eV": 6.75, "200 eV": 4.95, "500 eV": 2.73, "1000 eV": 1.61}, "its_peak": {"eV": 58, "Å²": 7.41}, "BEB_rate_coefficient_for_Maxwellian_electrons_m³_per_s": {"kT = 2 eV": 3.5e-16, "kT = 3 eV": 2.4e-15, "kT = 5 eV": 1.4e-14, "kT = 10 eV": 6.3e-14}, "agreement": "Its first level, at 8.57 eV, is 5% above ωB97M-V's vertical ionisation energy. Its peak is 5% above that on Hartree–Fock's levels, and its rate at kT = 3 eV is 4% below theirs."}, "in_ωB97M-V": {"dipole_moment_D": 1.67, "mean_polarisability_Å³": 7.61}, "atoms_in_ωB97X-D3(BJ)_Å": "Al 0.000 0.000 0.000; H 0.789 0.330 -1.349; Cl 0.977 -1.314 1.330", "run_times": ["ωB97X-D3(BJ) relaxations of a neutral species, with its vibrations, and its single points in four functionals and with spin–orbit coupling, and its ions at that structure, its Hartree–Fock orbitals and its dipole in small fields, in PySCF (3 atoms): 72 s on 4 vCPUs (Intel Xeon).", "ωB97X-D3(BJ) single points of a neutral and its cation, with the neutral's Hartree–Fock orbitals and G0W0 levels, in PySCF (3 atoms): 25 s on 4 vCPUs (Intel Xeon)."]}